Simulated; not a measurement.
{"formula": "Hf2MnRu", "space_group": "P4/mmm", "property": "Bader charges", "method": {"name": "r²SCAN, with Bader's analysis of the density", "program": "our DFT code", "known_error": "In our tests on over 100 crystals, our DFT code's and VASP's mean charges of an element differed by 0.01 e in the median, and by about 0.3 e at most, in perchlorates, where our DFT code's match a calculation with all the electrons."}, "notes": ["A Bader charge is not an oxidation state: in a salt it's usually smaller, and in an alloy it also counts how the atoms share the space.", "Our own script averages the atoms' charges, and gives any maximum of the density on a bond between two like atoms of a non-metal or metalloid to those atoms.", "Electrons between the atoms, as in an electride, count as an atom's unless the density has a maximum there.", "The values leave out spin–orbit coupling.", "The remaining notes are on the crystal's structure and ground state.", "r²SCAN can give a metal moments that are too large, or that the real one lacks, and can choose the wrong order."], "caution": "The crystal's structure or ground state is in some doubt; see the notes after the results.", "structure": {"cell": {"a": 4.601, "c": 3.189}, "sites": [["Hf", "2e", 0, 0.5, 0.5], ["Mn", "1a", 0, 0, 0], ["Ru", "1c", 0.5, 0.5, 0]], "relaxed_in": "r²SCAN", "starting_structure": "a calculated one from the Alexandria database"}, "values": {"mean_charges_e": {"Hf": 1.27, "Mn": -0.72, "Ru": -1.81}, "mean_basin_volumes_Å3": {"Hf": 14.3, "Mn": 16.7, "Ru": 22.2}}, "ground_state": {"method": "r²SCAN", "program": "our DFT code", "energy_above_hull_meV_per_atom": 85, "magnetic_order": "antiferromagnetic"}, "notes_on_the_results": {"notes": ["The remaining notes are on the crystal's structure and ground state.", "Against the structure on which the magnetic orders were first compared, the lowest one's relaxation strains the crystal by up to 1.5%."]}, "run_times": {"this_property": ["Our DFT code, r²SCAN single point with Bader charges (8 atoms, 648 k-points, spin-polarised): 1.9 min on 4 vCPUs (Intel Xeon)."]}}